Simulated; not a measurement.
{"formula": "CoO", "space_group": "F-43m", "property": "lattice thermal conductivity", "of": {"temperature_K": 600}, "method": {"name": "the phonons' Boltzmann equation with three-phonon, four-phonon and isotope scattering but none by spins, and wave-like tunnelling between branches, on forces from r²SCAN+U", "program": "The DFT code, phono3py 4.13 and FourPhonon 1.3, with our own scripts for the force constants", "known_error": "In our tests near 300 K, some in PBEsol, crystals that were too anharmonic for this method or had imaginary modes came out at 0.3 to 4 times the measured value."}, "notes": ["Wavevectors q are in the reciprocal axes of the conventional cell.", "The remaining notes are on the crystal's structure and ground state.", "In our tests on oxides, the gap in r²SCAN with a U missed measured ones by 0.5 eV on average, and was about as often too wide as too narrow.", "r²SCAN+U can choose the wrong magnetic order, or give one to a crystal that really has none."], "caution": "Some of these results are doubtful; see the notes after them.", "structure": {"cell": {"a": 4.56}, "sites": [["Co", "4a", 0, 0, 0], ["O", "4c", 0.25, 0.25, 0.25]], "relaxed_in": "r²SCAN+U (U = 2.3 eV on Co)", "starting_structure": "a calculated one from the Materials Project"}, "values": {"conductivity_W_per_m_K": null}, "ground_state": {"method": "r²SCAN+U", "program": "dft", "energy_above_hull_meV_per_atom": 0, "magnetic_order": "antiferromagnetic"}, "notes_on_the_results": {"notes": ["The conductivity isn't settled, since in displacements as large as thermal motion's at 600 K the cubic forces are 31.1% of the harmonic ones, and we trust force constants of the lattice at rest only up to 30%. Its phonons' widths are on average 1.3% of their frequencies. The fitted force constants give no imaginary phonon.", "The solution itself came to 27.6 W/(m K), as a mean over directions. That and the figures below may be far off, and count as no values. In our tests, crystals that were too anharmonic mostly came out at 0.4 to 0.9 times their measured conductivities, but CuI at 4 times. The force constants were fitted to the forces in 54 randomly displaced supercells, with Born charges found by perturbation theory with PBEsol+U, on the crystal as relaxed in that, with a U of 3.32 eV on Co.", "The forces are those of the antiferromagnetic state that was calculated, at 0 K. Its spins or orbitals then have less symmetry than the crystal, so the fit averages the force constants over their domains, and misses the harmonic forces by 3.6%. Heat that the spins carry is left out, and so is their scattering of phonons. That scattering would lower the lattice's part, above all where the spins are disordered. In our test at 300 K, MnF₂, MnO and MnTe, and NiO and Fe₂O₃ with a U, came out at 0.7 to 1.4 times their measured conductivities, but Cr₂O₃ at 3.4 times.", "The heat capacity is 3.28 MJ/(m³ K). In displacements as large as classical thermal motion's, the cubic forces are 31% of the harmonic ones. The strongest bonds set that figure, which says little of a loosely held atom. Over all the modes, most of which carry little heat, the phonons' widths are on average 1.3% of their frequencies. Four-phonon collisions make 33% of the scattering of those that carry the heat.", "Half of the heat is carried by phonons below 84 cm⁻¹, and nine tenths below 156, in a spectrum that reaches 565 and whose widest gap runs from 276 to 440. Half is carried by free paths of over 45 nm, in modes that hold 2.4% of the heat capacity. Half is carried by phonons that are faster than 3.2 km/s, and half by those that live longer than 11 ps. These medians follow whichever modes still carry the heat, so more scattering can raise them.", "By frequency, 15% of the heat is carried below 40 cm⁻¹, and from there, in steps of 20 cm⁻¹, the shares are 14, 17, 13, 12, 11, 7, 3 and 1%, with 5% above 200. By branch, counted from the lowest at each wavevector, they are 29, 37, 33, 0, 1 and 0%.", "These are the 8 modes with the largest shares of the heat on this mesh of 9,261 wavevectors, each with its number of equivalent wavevectors, its frequency, speed and lifetime, and their joint share: branch 3 at q = (1/21, 1/21, 1/21), ×8, 42 cm⁻¹, 6.8 km/s, 100 ps, 4.9%; branch 3 at q = (1/7, 1/21, 1/21), ×24, 71 cm⁻¹, 6.3 km/s, 44 ps, 3.8%; branch 3 at q = (2/21, 2/21, 0), ×12, 62 cm⁻¹, 6.2 km/s, 85 ps, 3.8%; branch 2 at q = (2/21, 0, 0), ×6, 23 cm⁻¹, 3.3 km/s, 320 ps, 2.5%; branch 1 at q = (2/21, 0, 0), ×6, 23 cm⁻¹, 3.3 km/s, 320 ps, 2.5%; branch 3 at q = (2/21, 0, 0), ×6, 39 cm⁻¹, 5.6 km/s, 100 ps, 2.3%; branch 2 at q = (1/7, 1/21, 1/21), ×24, 35 cm⁻¹, 3.1 km/s, 96 ps, 2.0%; branch 2 at q = (1/7, 1/7, 1/21), ×24, 50 cm⁻¹, 4.0 km/s, 41 ps, 1.3%. The modes nearest Γ also stand for the longer waves that the mesh misses, so their shares, and those of the lowest frequencies, depend on the mesh. The four-phonon rates are sampled at random, so the lifetime and share of a mode that is scattered mostly that way can be far off.", "It would be 58% higher without four-phonon scattering, the same with one isotope of each element, and 3% lower by relaxation times, which treat every collision as resisting the flow. Tunnelling between modes gives 2% of it, or 0.43 W/(m K), which is left out of the shares of the heat above. Our own correction for the longest sound waves, which phono3py's mesh samples poorly, gives 8% of the conductivity. In grains of 100 nm, whose walls scatter every phonon, it is 16.1 W/(m K), or 58% as much. Of the heat in those grains, tunnelling aside, half is carried below 108 cm⁻¹ and nine tenths below 178, and the lowest three branches carry 98%.", "By the fitted force constants, the lowest optical mode at Γ is 441 cm⁻¹, with 79% of its kinetic energy on O and 21% on Co; and the lowest mode of the waves that double the cell, at L, is 85 cm⁻¹, moving the atoms mostly across the wavevector, with 82% of its kinetic energy on Co and 18% on O. A mode can be low because its atoms are heavy, so these shares needn't show which atom is held most loosely.", "A separate calculation of its harmonic spectrum, by frozen waves, found no imaginary mode at its own wavevectors.", "The remaining notes are on the crystal's structure and ground state.", "The lowest calculated mixture of competing phases rests on the fitted energy of Co, with which that metal's compounds are usually off by 0.1 eV for each of its atoms, and seldom by over 0.3. Alloys and other metal-rich compounds of Co are left out in r²SCAN+U, and one of them might lower the mixture.", "In its magnetic order, a distortion strains the crystal by up to 0.5%, which is averaged out in the structure that is given."]}, "run_times": {"this_property": ["Drawing of randomly displaced supercells: 1 s on 4 vCPUs (AMD EPYC).", "r²SCAN+U single point, 48 runs (spin-polarised): from 13 s (32 atoms, 12 k-points) to 57 s (40 atoms, 36 k-points) on 16 vCPUs, summing to 17 min.", "r²SCAN+U single point, 10 runs (24 atoms, spin-polarised): from 34 s (16 k-points) to 42 s (18 k-points) on 4 vCPUs (AMD EPYC), summing to 6.2 min.", "PBEsol+U single point, 5 runs (8 atoms, spin-polarised): from 6 s (5×5×5 k-mesh) to 12 s (400 k-points) on 4 vCPUs (AMD EPYC), summing to 39 s.", "PBEsol+U search for the lowest filling of the orbitals, 2 runs (8 atoms, 32 k-points, spin-polarised, light settings): 4 to 5 s each on 4 vCPUs (AMD EPYC).", "PBEsol+U relaxation (8 atoms, 5×5×5 k-mesh, spin-polarised, 5 steps): 11 s on 4 vCPUs (AMD EPYC).", "PBEsol+U single point with band energies, 3 runs (8 atoms, 400 k-points, spin-polarised): from 14 s (bands at 14 k-points) to 19 s (bands at 70 k-points) on 4 vCPUs (AMD EPYC), summing to 51 s.", "PBEsol+U DFPT permittivity and Born charges with their ground state (8 atoms, 245 k-points, further k-points of its own for the field's response, spin-polarised): 27 s on 16 vCPUs (AMD EPYC).", "phono3py and FourPhonon, phonon Boltzmann transport with three-phonon scattering and randomly sampled four-phonon processes, after a fit of force constants to given forces (2 atoms, 9,261 three-phonon q-points): 83 s on 16 vCPUs (AMD EPYC).", "Together these used 5.6 vCPU-hours."]}}